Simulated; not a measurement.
{"formula": "Bi5Zr2O12", "space_group": "C2/m", "property": "magnetic moments under pressure", "method": {"name": "r²SCAN, from cells of slightly less and more volume with the shape and atoms relaxed, at 0 K", "program": "dft", "known_error": "In our tests of r²SCAN on three strongly magnetic metals, the net moment's fall with pressure was within 12% of the measured one in two of them, but three times too small in YFe₂, and in 29 crystals whose d ln m/d ln V was 1 or more, another meta-GGA found no magnetic order in half, and typically differed by a factor of two in the rest."}, "notes": ["The values leave out spin–orbit coupling.", "The remaining notes are on the crystal's structure and ground state.", "Without a U, r²SCAN can turn an insulating oxide or halide with moments into a metal.", "r²SCAN can give a metal moments that are too large, or that the real one lacks, and can choose the wrong order."], "caution": "Some of these results are doubtful; see the notes after them.", "structure": {"cell": {"a": 13.163, "b": 6.41, "c": 7.316, "beta": 108.74}, "sites": [["Bi", "2a", 0, 0, 0], ["Bi", "4i", 0.2807, 0, 0.1565], ["Bi", "4i", 0.3195, 0, 0.6759], ["Zr", "4h", 0, 0.2456, 0.5], ["O", "4i", 0.0065, 0, 0.6884], ["O", "4i", 0.493, 0, 0.6867], ["O", "8j", 0.1396, 0.222, 0.0993], ["O", "8j", 0.1668, 0.2845, 0.5926]], "relaxed_in": "r²SCAN", "starting_structure": "a calculated one from the Alexandria database"}, "values": {"log_moment_slope_with_log_volume": null, "hydrostatic_bulk_modulus_GPa": 79.1}, "ground_state": {"method": "r²SCAN", "program": "dft", "energy_above_hull_meV_per_atom": 95, "magnetic_order": "ferromagnetic", "kind_of_order_is_decided_in_this_method": false}, "notes_on_the_results": {"notes": ["With 2% less and more volume (steps of 0.02 in ln V), and the shape and atoms relaxed, in the same magnetic order, the pressure changes by +1.69 and −1.47 GPa, which is a bulk modulus of 79.1 GPa. Each 1% of volume changes a by 0.50%, b by 0.26% and c by 0.33%, and the angles too.", "The integral of the spin density's size, which is 0.06 μB per atom, changes by −2.95% when squeezed and by +1.37% when stretched. Those make no single slope, as where the spin state changes. The squeezed side alone gives a d ln m/d ln V of 1.48 and the stretched side 0.69, and neither counts as a result.", "Its elastic constants didn't settle whether the structure is mechanically stable, and these results are for it with its symmetry kept.", "The remaining notes are on the crystal's structure and ground state.", "The magnetic order is undecided, since the lowest states are too close to rank with confidence."]}, "run_times": {"this_property": ["r²SCAN relaxation in a fixed cell, 7 runs (19 atoms, 300 k-points, spin-polarised): from 68 s (3 steps) to 2.6 min (6 steps) on 16 vCPUs, summing to 13 min."]}}